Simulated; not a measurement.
{"formula": "C14H16CuN8O10", "space_group": "P-1", "property": "electric field gradients and quadrupole couplings", "method": {"name": "r²SCAN+rVV10", "program": "dft", "known_error": "In our tests on 74 crystals, none a known magnet or with a U, 83 quadrupole couplings lay typically 10% from the measured ones, but small ones can be far off, and in four salts with nearly degenerate d orbitals Fe's Mössbauer splittings were mostly 1.6 to 3 times too large."}, "notes": ["The gradients are for atoms at rest. Vzz is the tensor's principal value of largest size. A coupling is the size of eQVzz/h, for the isotope's tabulated quadrupole moment Q (Stone, IAEA, INDC(NDS)-0833, 2021). A site's number counts its element's sites in the structure's order.", "The gradients are those of the magnetic state, whose order, uneven filling of the orbitals or slight distortion can give a site a gradient or an asymmetry that the structure's symmetry forbids. Where it makes a site's atoms differ, the largest is given. An NQR line leaves out the hyperfine field of that order, which would split it.", "Our tests had no ²H, and no ¹⁴N in a molecule. Where water or a CH₃, NH₃ or NH₄ group turns, a measured coupling is an average, and can be far smaller.", "The remaining notes are on the crystal's structure and ground state.", "r²SCAN binds monovalent Cu in oxides too weakly against divalent Cu and the metal, by about 0.1 eV for each Cu atom in our test against measurement. So it makes Cu₂O unstable against CuO and Cu, though the real one is stable.", "Without a U, the gap in r²SCAN+rVV10 of a compound with moments on an open d shell can be several times too narrow.", "r²SCAN+rVV10 can choose the wrong magnetic order, or give one to a crystal that really has none."], "caution": "Some of these results are doubtful; see the notes after them.", "structure": {"cell": {"a": 6.864, "b": 7.335, "c": 9.742, "alpha": 71.12, "beta": 89.82, "gamma": 76.86}, "sites": [["Cu", "1a", 0, 0, 0], ["C", "2i", 0.2864, 0.669, 0.2136], ["C", "2i", 0.2794, 0.534, 0.7462], ["C", "2i", 0.3035, 0.0895, 0.6403], ["C", "2i", 0.3031, 0.6123, 0.4785], ["C", "2i", 0.3808, 0.9164, 0.8681], ["C", "2i", 0.3966, 0.5239, 0.619], ["C", "2i", 0.4044, 0.588, 0.3594], ["O", "2i", 0.035, 0.2896, 0.047], ["O", "2i", 0.1171, 0.6799, 0.7155], ["O", "2i", 0.2277, 0.8557, 0.1582], ["O", "2i", 0.2467, 0.5453, 0.1613], ["O", "2i", 0.3308, 0.4129, 0.8684], ["N", "2i", 0.1443, 0.1314, 0.7088], ["N", "2i", 0.194, 0.0203, 0.8525], ["N", "2i", 0.354, 0.1157, 0.3018], ["N", "2i", 0.4539, 0.9562, 0.7354], ["H", "2i", 0.0788, 0.639, 0.0299], ["H", "2i", 0.0498, 0.6811, 0.8082], ["H", "2i", 0.1498, 0.3362, 0.0013], ["H", "2i", 0.1483, 0.6963, 0.4612], ["H", "2i", 0.2607, 0.0501, 0.2629], ["H", "2i", 0.3177, 0.1435, 0.5243], ["H", "2i", 0.3146, 0.2663, 0.2503], ["H", "2i", 0.4636, 0.8141, 0.9677]], "relaxed_in": "r²SCAN+rVV10", "starting_structure": "a measured one from the Crystallography Open Database"}, "values": {"sites": {"Cu": {"Vzz_1e21_V_per_m2": -14.6, "asymmetry": 0.13, "Vzz_axis": "at 88° to its shortest bond (to N)", "isotope": "63Cu", "quadrupole_coupling_size_MHz": 77.6, "highest_NQR_line_MHz": 38.9}, "C1": {"Vzz_1e21_V_per_m2": 3.66, "asymmetry": 0.28}, "C2": {"Vzz_1e21_V_per_m2": 3.58, "asymmetry": 0.75}, "C3": {"Vzz_1e21_V_per_m2": -2.74, "asymmetry": 0.11}, "C4": {"Vzz_1e21_V_per_m2": 3.4, "asymmetry": 0.28}, "C5": {"Vzz_1e21_V_per_m2": -2.36, "asymmetry": 0.2}, "C6": {"Vzz_1e21_V_per_m2": 2.22, "asymmetry": 0.57}, "C7": {"Vzz_1e21_V_per_m2": 2.75, "asymmetry": 0.29}, "O1": {"Vzz_1e21_V_per_m2": -11.3, "asymmetry": 0.9, "isotope": "17O", "quadrupole_coupling_size_MHz": 7.02, "highest_NQR_line_MHz": 1.89}, "O2": {"Vzz_1e21_V_per_m2": 12.5, "asymmetry": 0.15, "isotope": "17O", "quadrupole_coupling_size_MHz": 7.72, "highest_NQR_line_MHz": 2.31}, "O3": {"Vzz_1e21_V_per_m2": 10.2, "asymmetry": 0.88, "isotope": "17O", "quadrupole_coupling_size_MHz": 6.29, "highest_NQR_line_MHz": 1.7}, "O4": {"Vzz_1e21_V_per_m2": -11.4, "asymmetry": 0.67, "isotope": "17O", "quadrupole_coupling_size_MHz": 7.04, "highest_NQR_line_MHz": 1.97}, "O5": {"Vzz_1e21_V_per_m2": -13.8, "asymmetry": 0.26, "isotope": "17O", "quadrupole_coupling_size_MHz": 8.54, "highest_NQR_line_MHz": 2.53}, "N1": {"Vzz_1e21_V_per_m2": -9.19, "asymmetry": 0.59, "isotope": "14N", "quadrupole_coupling_size_MHz": 4.54, "highest_NQR_line_MHz": 4.07}, "N2": {"Vzz_1e21_V_per_m2": 5.78, "asymmetry": 0.81, "isotope": "14N", "quadrupole_coupling_size_MHz": 2.86, "highest_NQR_line_MHz": 2.72}, "N3": {"Vzz_1e21_V_per_m2": -12.3, "asymmetry": 0.96, "isotope": "14N", "quadrupole_coupling_size_MHz": 6.09, "highest_NQR_line_MHz": 6.02}, "N4": {"Vzz_1e21_V_per_m2": -6.15, "asymmetry": 0.71, "isotope": "14N", "quadrupole_coupling_size_MHz": 3.04, "highest_NQR_line_MHz": 2.82}, "H1": {"Vzz_1e21_V_per_m2": 2.5, "asymmetry": 0.12, "isotope": "2H", "quadrupole_coupling_size_MHz": 0.173, "highest_NQR_line_MHz": 0.135}, "H2": {"Vzz_1e21_V_per_m2": 2.21, "asymmetry": 0.16, "isotope": "2H", "quadrupole_coupling_size_MHz": 0.152, "highest_NQR_line_MHz": 0.12}, "H3": {"Vzz_1e21_V_per_m2": 3.55, "asymmetry": 0.1, "isotope": "2H", "quadrupole_coupling_size_MHz": 0.245, "highest_NQR_line_MHz": 0.19}, "H4": {"Vzz_1e21_V_per_m2": 2.74, "asymmetry": 0.05, "isotope": "2H", "quadrupole_coupling_size_MHz": 0.189, "highest_NQR_line_MHz": 0.144}, "H5": {"Vzz_1e21_V_per_m2": 3.2, "asymmetry": 0.19, "isotope": "2H", "quadrupole_coupling_size_MHz": 0.221, "highest_NQR_line_MHz": 0.176}, "H6": {"Vzz_1e21_V_per_m2": 2.69, "asymmetry": 0.1, "isotope": "2H", "quadrupole_coupling_size_MHz": 0.186, "highest_NQR_line_MHz": 0.144}, "H7": {"Vzz_1e21_V_per_m2": 2.94, "asymmetry": 0.21, "isotope": "2H", "quadrupole_coupling_size_MHz": 0.203, "highest_NQR_line_MHz": 0.163}, "H8": {"Vzz_1e21_V_per_m2": 2.71, "asymmetry": 0.1, "isotope": "2H", "quadrupole_coupling_size_MHz": 0.188, "highest_NQR_line_MHz": 0.145}}}, "ground_state": {"method": "r²SCAN+rVV10", "program": "dft", "energy_above_hull_meV_per_atom": 224, "magnetic_order": "ferromagnetic", "kind_of_order_is_decided_in_this_method": false}, "notes_on_the_results": {"notes": ["By Löwdin's projections, Cu's d orbitals hold 9.30 electrons, and dxy + dx²−y² − (dxz + dyz)/2 − dz² is −0.59, with z along the axis of Vzz. These counts move charge from anions to cations, so they compare only between sites with like neighbours, and to about 0.03 electron. A positive imbalance makes Vzz more positive, but uneven p orbitals, which aren't counted, often outweigh it.", "Where the asymmetry is near 1, Vzz's sign and axis say little.", "The remaining notes are on the crystal's structure and ground state.", "Its volume ends 5% smaller than in the measured structure from which it began. The calculation leaves out thermal and zero-point expansion.", "The magnetic order is undecided, since the lowest states are too close to rank with confidence.", "The gap depends on the order: in r²SCAN+rVV10 and on the same k-points, another state, with opposed spins and no net moment, has a gap that is 0.15 eV wider."]}, "run_times": {"this_property": ["r²SCAN+rVV10 single point with electric field gradients (49 atoms, 120 k-points, spin-polarised): 89 s on 16 vCPUs (AMD EPYC).", "r²SCAN+rVV10 single point (49 atoms, 120 k-points, spin-polarised): 2.2 min on 16 vCPUs (AMD EPYC).", "Together these used 59 vCPU-minutes."]}}